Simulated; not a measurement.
{"formula": "Y6ZnIn", "space_group": "I4/mmm", "property": "magnetic ground state among collinear orders", "method": {"name": "r²SCAN", "program": "dft", "known_error": "On metals with no moment on V to Ni or in an f shell in our tests, it told rightly whether a magnet has a net moment or is an antiferromagnet in 4 of 7, gave moments to 7 of 18 that have no magnetic order, and made weak magnets' moments several times too large. Its competing phases and elements may have used any of our builds. Put on one zero, their energies agreed within 0.13 meV per atom in nine of ten, but about one magnetic run in fifty ended in another state."}, "notes": ["The moments are spins alone, and a site's is that within a sphere whose radius is about 0.4 of its atom's shortest bond.", "A label such as Y2 counts that element's sites, in the structure's order."], "caution": "Some of these results are doubtful; see the notes after them.", "structure": {"cell": {"a": 5.311, "c": 16.48}, "sites": [["Y", "4e", 0, 0, 0.2514], ["Y", "8g", 0, 0.5, 0.1083], ["Zn", "2a", 0, 0, 0], ["In", "2b", 0, 0, 0.5]], "relaxed_in": "r²SCAN", "starting_structure": "a calculated one from the Alexandria database"}, "values": {"magnetic_order": "antiferromagnetic", "kind_of_order_is_decided_in_this_method": true, "net_moment_μB_per_formula_unit": 0.0, "site_moments_μB": {"Y2": [0.39, -0.39], "Zn": [0.05, -0.05]}, "list_of_orders": [{"order": "the ground state's order (spins opposed in none of the Y2–Y2 pairs at 3.57 Å and all at 4.67 Å)", "energy_meV_per_magnetic_atom": -57}, {"order": "spins opposed in all of the Y2–Y2 pairs at 3.57 Å and all at 4.67 Å", "energy_meV_per_magnetic_atom": -42}, {"order": "spins opposed in half of the Y1–Y2 pairs at 3.52 Å and none of the Y2–Y2 pairs at 3.57 Å", "energy_meV_per_magnetic_atom": -10.2}, {"order": "parallel spins (0.3 to 0.6 μB on Y)", "energy_meV_per_magnetic_atom": 0}]}, "ground_state": {"method": "r²SCAN", "program": "dft", "energy_above_hull_meV_per_atom": 54}, "notes_on_the_results": {"notes": ["By their coarse meshes of k-points, the list's energies can be several meV off.", "Spins are parallel out to 3.76 Å, and opposed in all of the Y2–Y2 pairs at 4.67 Å and in none at 5.18 Å. The spins form (001) layers 3.6 to 4.7 Å apart, two up and two down. DFT often gives a metal weak moments that the real one lacks, so this one's may not be real.", "This is the lowest state found from 38 collinear starts. The list's distances and energies, per magnetic atom, are from rougher runs with fewer k-points, on one structure close to the final one. With the two compared states relaxed and with the full k-points, this state lies 33 meV per magnetic atom below parallel spins. The list leaves out further states, from +8.0 up. The atoms that count as magnetic here are 2/3 of the Y."]}}